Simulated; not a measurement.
{"formula": "Mg6Al7", "space_group": "R-3m", "property": "core-level binding energy in X-ray photoemission", "of": {"line": "Al 2p3/2"}, "method": {"name": "HSE06 without the valence electrons' spin–orbit coupling, with a core electron lifted to the Fermi level on one atom in a supercell of 52 atoms, and the valence electrons relaxed (ΔSCF)", "program": "dft", "known_error": "In our tests without moments, this calculation in HSE06 missed 25 measured lines of B to Ti by 0.45 eV on average, mostly on the low side."}, "notes": ["The sites of Al are numbered as the structure lists them, and a value without a site is the mean over its atoms.", "The energies are the calculation's own, with no measured line to set their scale. In the supercell, the DFT code's search for a lower state of the electrons was off. Satellites, vibrations and surfaces are left out."], "structure": {"cell": {"a": 5.403, "c": 29.415}, "sites": [["Mg", "6c", 0, 0, 0.1656], ["Mg", "6c", 0, 0, 0.3488], ["Mg", "6c", 0, 0, 0.4515], ["Al", "3a", 0, 0, 0], ["Al", "18h", 0.1653, 0.8347, 0.7424]], "relaxed_in": "r²SCAN", "starting_structure": "a calculated one from the Alexandria database"}, "values": {"binding_energy_from_the_fermi_level_eV": 72.55, "binding_energy_from_the_fermi_level_by_site_eV": {"Al1": 72.59, "Al2": 72.55}, "counted_from": "the Fermi level"}, "ground_state": {"method": "r²SCAN", "program": "dft", "energy_above_hull_meV_per_atom": 4, "magnetic_order": "none"}, "notes_on_the_results": {"notes": ["The same calculation in plain r²SCAN gives a mean of 74.05 eV. Part of that difference is the core's own, and alike in all of the element's crystals.", "The energies include −0.06 eV, by which a finer search of the k-points moves their zero in the ground state's own functional."]}, "run_times": {"this_property": ["HSE06 single point (13 atoms, 108 k-points): 35 s on 16 vCPUs (Intel Xeon).", "HSE06 ΔSCF core-level binding energy from a ground state and a spin-polarised core-hole run, 2 runs (52 atoms, 3×3×3 k-mesh): 14 to 25 min each on 32 vCPUs (Intel Xeon).", "r²SCAN single point (13 atoms, 108 k-points): 8 s on 4 vCPUs (Intel Xeon).", "r²SCAN ΔSCF core-level binding energy from a ground state and a spin-polarised core-hole run, 2 runs (52 atoms, 3×3×3 k-mesh): 56 s to 1.8 min each on 16 vCPUs (Intel Xeon).", "Together these used 22 vCPU-hours."]}}